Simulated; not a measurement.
{"formula": "Cs2K2TeO5", "space_group": "P4_2/mnm", "property": "effective masses", "method": {"name": "r²SCAN without spin–orbit coupling or phonons, as the bare bands' conductivity masses, averaged over each edge's carriers at 300 K", "program": "The DFT code and BoltzTraP2 26.3.1", "known_error": "We have no test on bands as narrow as its holes', whose masses depend strongly on the functional, and whose real carriers often hop as small polarons, while in our tests the electrons' masses of 12 semiconductors were 8% off HSE06's."}, "notes": ["A carrier's mass is the harmonic mean over directions.", "The distance to the next band is the least at one k-point, among the states within 0.1 eV of the edge.", "A density-of-states mass gives the effective density of states at 300 K, and can lie under the conductivity mass where a band isn't parabolic.", "Values are capped at 50 mₑ. A heavier mass is only rough, and the interpolation's noise can make it far too light.", "The remaining notes are on the crystal's structure and ground state.", "The gap in r²SCAN is typically 20 to 30% too narrow, by our tests."], "structure": {"cell": {"a": 9.178, "c": 9.624}, "sites": [["Cs", "4d", 0, 0.5, 0.25], ["Cs", "4f", 0.165, 0.165, 0], ["K", "8j", 0.3754, 0.3754, 0.2168], ["Te", "4g", 0.3098, 0.6902, 0], ["O", "4g", 0.1655, 0.8345, 0], ["O", "8i", 0.2314, 0.4992, 0], ["O", "8j", 0.1778, 0.1778, 0.3001]], "relaxed_in": "r²SCAN", "starting_structure": "a measured one from the Crystallography Open Database"}, "values": {"electron_mass_mₑ": 0.52, "electron_masses_by_direction_mₑ": {"in the ab plane": 0.54, "along c": 0.48}, "electron_density_of_states_mass_mₑ": 0.5, "effective_density_of_conduction_states_at_300_K_per_cm3": 8.9e+18, "conduction_bottom_at": "Γ", "distance_to_the_next_conduction_band_eV": 0.57, "hole_mass_mₑ": 49, "hole_masses_by_direction_mₑ": {"in the ab plane": "over 50", "along c": 23}, "hole_density_of_states_mass_mₑ": 20, "effective_density_of_valence_states_at_300_K_per_cm3": 2.2e+21, "valence_top_at": "Z", "distance_to_the_next_valence_band_eV": 0.0}, "ground_state": {"method": "r²SCAN", "program": "dft", "energy_above_hull_meV_per_atom": 0, "magnetic_order": "none"}, "notes_on_the_results": {"notes": ["Holes, whose edge lies at Z: 110 mₑ in the ab plane and 23.3 along c, with a harmonic mean of 48.9. Their density-of-states mass, with all bands and valleys, is 19.7 mₑ. Two bands meet at the edge, to within 5 meV."]}, "run_times": {"this_property": ["r²SCAN single point with band energies, 5 runs (40 atoms, 3×3×3 k-mesh): from 16 s (bands at 18 k-points) to 2.0 min (bands at 320 k-points) on 16 vCPUs, summing to 4.8 min.", "BoltzTraP2, band interpolation and Boltzmann transport (40 atoms, 5 bands, 100 irreducible k-points): 2 s on 4 vCPUs (AMD EPYC).", "Together these used 77 vCPU-minutes."]}}